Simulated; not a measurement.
{"material": "amorphous Zr₇₆Hf₁₄Ta₁₀ oxide", "nominal_atomic_percent": {"Hf": 4.59, "O": 67.21, "Ta": 3.28, "Zr": 24.92}, "how_its_cells_were_made": "The learned potential PET-MAD-S 1.6 cooled 6 melts of about 100 atoms (starting temperature 3800 to 4200 K) at 83 to 93 K/ps, with its pressure corrected to DFT's, to 45% of their starting temperature, and then to 300 K in a few ps. VASP, in r²SCAN+rVV10 without spin, then relaxed each glass's atoms and volume at 0 K. Springs kept the hot anions from pairing. So fast a quench leaves more disorder than a real glass has, and the composition may really crystallise or unmix.", "cell": "Number 4 of 6. One cell's values scatter about the glass's.", "atoms_in_the_cell": {"Hf": 5, "O": 70, "Ta": 4, "Zr": 25}, "structure": {"method": "A learned potential's quench, last relaxed in r²SCAN+rVV10 by our DFT code.", "cubic_cell_side_angstrom": 10.813, "positions_angstrom": {"Hf": [[2.17, 0.98, 6.98], [6.28, 10.21, 0.89], [5.94, 4.74, 3.92], [7.64, 1.18, 3.56], [10.24, 10.69, 5.24]], "O": [[3.4, 8.48, 3.03], [9.99, 6.2, 3.83], [2.95, 5.1, 6.86], [1.64, 3.28, 10.27], [6.34, 9.53, 7.92], [3.61, 8.61, 5.57], [8.79, 3.05, 7.93], [9.21, 9.74, 6.94], [3.65, 5.26, 0.64], [1.67, 2.38, 2.53], [1.23, 7.69, 2.61], [2.72, 10.69, 1.09], [8.56, 3.0, 2.66], [0.64, 10.19, 3.58], [7.17, 1.05, 7.73], [7.01, 6.56, 3.67], [6.85, 8.32, 0.08], [9.99, 0.54, 8.84], [1.0, 7.59, 7.45], [2.84, 2.7, 6.09], [1.02, 2.41, 8.07], [9.16, 3.54, 5.29], [2.41, 5.81, 9.13], [9.42, 8.32, 2.22], [0.68, 4.33, 5.13], [2.44, 5.26, 2.98], [4.05, 0.33, 6.71], [5.47, 2.56, 6.87], [7.47, 3.63, 10.37], [7.42, 6.87, 8.3], [5.29, 0.77, 2.08], [0.35, 1.67, 5.66], [7.64, 10.62, 10.13], [8.67, 6.74, 6.02], [10.75, 4.3, 2.05], [10.03, 5.49, 10.59], [3.83, 2.79, 1.18], [8.49, 9.85, 4.29], [7.96, 0.14, 1.85], [4.78, 10.28, 10.15], [10.81, 5.21, 7.63], [6.82, 4.81, 5.98], [6.54, 2.75, 4.39], [5.94, 1.88, 10.01], [1.39, 6.16, 0.73], [4.49, 4.34, 9.26], [3.3, 0.72, 4.02], [9.78, 1.08, 3.46], [6.16, 8.75, 2.43], [10.58, 8.34, 5.06], [1.76, 10.69, 8.88], [8.41, 1.14, 5.56], [3.74, 7.76, 0.38], [3.45, 1.82, 8.65], [4.78, 6.44, 2.66], [1.91, 6.71, 5.16], [6.33, 4.46, 1.93], [8.42, 6.03, 1.51], [3.57, 8.14, 8.75], [9.7, 2.41, 10.73], [9.66, 8.1, 9.14], [1.13, 8.4, 9.96], [5.87, 5.95, 10.57], [5.0, 6.49, 7.81], [6.11, 0.25, 4.79], [1.13, 10.11, 6.37], [6.66, 8.26, 5.58], [4.25, 3.61, 4.1], [4.84, 6.22, 5.2], [0.16, 10.8, 0.56]], "Ta": [[2.92, 6.84, 1.94], [3.36, 1.19, 2.21], [6.67, 6.56, 6.67], [4.2, 6.39, 9.71]], "Zr": [[10.46, 6.5, 1.89], [10.4, 3.05, 3.68], [9.97, 10.27, 2.1], [5.45, 3.75, 0.17], [10.74, 6.39, 5.86], [4.67, 1.77, 5.21], [5.19, 0.71, 8.5], [8.62, 7.78, 4.21], [5.09, 8.0, 4.1], [1.8, 8.73, 4.38], [2.78, 3.7, 8.41], [8.81, 4.09, 0.91], [0.43, 6.49, 9.41], [8.1, 1.73, 9.51], [7.43, 2.81, 6.41], [2.85, 9.45, 10.23], [0.51, 1.45, 10.02], [2.02, 4.01, 1.27], [7.74, 8.71, 9.17], [7.3, 10.23, 6.27], [0.13, 9.44, 8.24], [10.48, 3.33, 6.85], [3.14, 7.18, 6.94], [2.7, 4.58, 4.96], [6.58, 6.81, 1.5]]}}, "density": {"method": "The volume that VASP's r²SCAN+rVV10 gave after the learned potential's quench.", "known_error": "It was 4% from the measured density (root mean square) in 45 oxide glasses and dense films.", "g_per_cm3": 6.59}, "thermal_conductivity": {"method": "Calculated by the harmonic theory of Allen and Feldman, in r²SCAN+rVV10 without spin, by our plane-wave PAW DFT code. That relaxed the cell's atoms again at its volume, to 0.003 eV/Å, and found its force constants by perturbation theory, at 500 eV and Γ. They were interpolated to 4×4×4 wavevectors, with the long-ranged forces of the Born charges. A mode's diffusivity sums its couplings to the others by the heat flux, and we gave that sum's delta function a Gaussian's standard deviation of 1.1 meV, which is four spacings of the lower half of the modes. The modes have Bose–Einstein statistics, and the structure is frozen at every temperature. Anharmonicity, the long free paths of sound waves, any electrons' heat and a film's interfaces are left out.", "known_error": "It usually reads low, and it failed its check on films. For about 55 bulk oxide glasses at room temperature, it gave a median 0.8 of the measured value, and 0.65 to 1.1 for eight in ten. About a quarter of those were measured as diffusivities, which we multiplied by our own heat capacities. For 19 oxide and nitride films the median was 0.8 too, but that range was 0.5 to 1.6, and it predicted the changes between one laboratory's films no better than assuming none. In–Zn and In–Ga–Zn oxides read 0.45 to 0.75, and no oxide of Hf or Zr could be checked. Other temperatures are nearly unchecked, and the cold values can be much lower still, as Si₃N₄'s was at 100 K.", "at_300_k_w_per_m_k": 0.965, "along_x_y_and_z_at_300_k_w_per_m_k": [1.01, 0.946, 0.939], "by_temperature_w_per_m_k": {"100 K": 0.438, "150 K": 0.635, "200 K": 0.784, "250 K": 0.89, "300 K": 0.965, "400 K": 1.06, "500 K": 1.11, "600 K": 1.14}}, "dielectric_response": {"method": "Perturbation theory in r²SCAN+rVV10 by our DFT code, on a shifted 2×2×2 mesh, with the ions' part from the harmonic modes at Γ. One soft mode can dominate that part in a cell.", "known_error": "These weren't themselves checked against measurements. In 356 oxide cells both constants were a median 2% above those of a method in VASP, whose static constant erred by about 25% against measured oxides. That one was 1.6 to 1.8 times too high for five of nine films with much La or Zr, and only 0.4 to 0.6 of the four highest measured constants, those of Nb₂O₅, SrTa₂O₆, LaLuO₃ and a bismuth borate.", "electronic_dielectric_constant": 4.77, "static_dielectric_constant": 23.1, "mean_born_charges_e": {"Hf": 5.04, "O": -2.56, "Ta": 5.88, "Zr": 5.21}}, "run_times": ["r²SCAN+rVV10 relaxation, perturbation theory with a field and Allen–Feldman sums in our DFT code (104 atoms): 736 s on 16 vCPUs (AMD EPYC)."]}